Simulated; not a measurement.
{"formula": "Ti6CoAl2", "space_group": "P-62m", "property": "orbital make-up of the electronic states", "method": {"name": "r²SCAN, with Löwdin's projections of the states", "program": "our DFT code", "known_error": "In our tests on 61 crystals, our DFT code and VASP agreed within 0.05 eV on a centre and 1 point on a share nine times in ten, but another choice of orbitals often changes a share by 10 to 60% of itself, and typically moves a centre by 0.1 eV, or by 0.3 for an early metal's d and 0.7 for a metal's p."}, "notes": ["Our DFT code projects the states on free atoms' orbitals, made orthogonal by Löwdin's method, and our own script averages over energy, so counts and shares are approximate.", "A shell's centre is the mean energy of the middle 80% of its filled states, over all its element's atoms, and its marks are the means around their 10% and 90% points. Its count includes its share of the bonds, so a formally empty shell has one too.", "Energies are from the Fermi level, and states are counted down to −12 eV, or −17 for Ti 3d and Al 3p. A shell may have gaps between its marks, so its centre is a mean and needn't be a level. Weight in a distant band can pull a mark far out, and the centre too.", "Densities of states are of both spins, and are converged to about 5%, except beside narrow peaks and in dips. Those at the Fermi level are averaged over about 0.1 eV, so beside a steep edge they take in its tail.", "The rest of the states lies in shells that aren't named, such as most elements' outer s, or in no orbital, as between the atoms. Most metals' empty p shells aren't projected on, so their neighbours' counts and shares take in part of that weight.", "The remaining notes are on the crystal's structure and ground state.", "r²SCAN puts the magnetic metals Cr, Fe and Co too low in energy beside many of their compounds, so one that has been made can seem unstable, most of all where that element is among its competing phases.", "r²SCAN can give a metal moments that are too large, or that the real one lacks, and can choose the wrong order."], "values": {"filled_shells": {"Ti 3d": {"electrons_per_atom": 2.9, "centre_eV": -1.25, "lower_mark_eV": -3.2, "upper_mark_eV": -0.2}, "Co 3d": {"electrons_per_atom": 7.9, "centre_eV": -2.27, "lower_mark_eV": -3.0, "upper_mark_eV": -1.1}, "Al 3p": {"electrons_per_atom": 2.6, "centre_eV": -2.21, "lower_mark_eV": -4.9, "upper_mark_eV": -0.6}}, "states_at_the_fermi_level_per_eV_per_atom": 1.01, "mean_states_per_eV_per_atom_in_ranges_from_the_fermi_level": {"−1.5 to 0 eV": 1.2, "−0.3 to 0 eV": 1.22, "0 to 0.3 eV": 0.54, "0 to 1.5 eV": 0.92}, "shares_at_the_fermi_level_percent": {"Ti 3d": 76, "Co 3d": 6, "Al 3p": 6, "the rest": 13}, "states_at_the_fermi_level_per_eV_per_atom_of_its_element": {"Ti 3d": 1.14, "Co 3d": 0.52, "Al 3p": 0.26}}, "structure": {"cell": {"a": 7.42, "c": 3.045}, "sites": [["Ti", "3f", 0.3921, 0, 0], ["Ti", "3g", 0.7473, 0, 0.5], ["Co", "1a", 0, 0, 0], ["Al", "2d", "1/3", "2/3", 0.5]], "relaxed_in": "r²SCAN", "starting_structure": "a calculated one from the Alexandria database"}, "ground_state": {"method": "r²SCAN", "program": "our DFT code", "energy_above_hull_meV_per_atom": 43, "magnetic_order": "ferrimagnetic"}, "notes_on_the_results": {"notes": ["Within 1.5 eV of the Fermi level the density of states, per eV and atom and averaged over about 0.1 eV, is highest (1.56) at the upper end of that range. Within 1.5 eV of the Fermi level it is lowest (0.42) at +0.20 eV."]}, "run_times": {"this_property": ["Our DFT code, r²SCAN single point with density of states (18 atoms, 7×7×7 k-mesh, 12×12×12 k-mesh for the density of states, spin-polarised): 9.7 min on 16 vCPUs (Intel Xeon)."]}}